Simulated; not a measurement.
{"formula": "Ba2ZnHfS5", "space_group": "Cmc2_1", "property": "Bader charges", "method": {"name": "r²SCAN+rVV10, with Bader's analysis of the density", "program": "our DFT code", "known_error": "In our tests on over 100 crystals, our DFT code's and VASP's mean charges of an element differed by 0.01 e in the median, and by about 0.3 e at most, in perchlorates, where our DFT code's match a calculation with all the electrons."}, "notes": ["Sites are numbered by element in the order of the structure's list, and are given only where an element's atoms differ by 0.05 e or more.", "A Bader charge is not an oxidation state: in a salt it's usually smaller, and in an alloy it also counts how the atoms share the space.", "Our own script averages the atoms' charges, and gives any maximum of the density on a bond between two like atoms of a non-metal or metalloid to those atoms.", "The values leave out spin–orbit coupling.", "The remaining notes are on the crystal's structure and ground state.", "The gap in r²SCAN+rVV10 is typically 20 to 30% too narrow, by our tests."], "values": {"mean_charges_e": {"Ba": 1.48, "Zn": 0.91, "Hf": 2.26, "S": -1.23}, "charges_of_unlike_sites_e": {"S1": -1.1, "S2": -1.26, "S3": -1.27, "S4": -1.28, "S5": -1.22}, "mean_basin_volumes_Å3": {"Ba": 25.4, "Zn": 13.4, "Hf": 12.6, "S": 28.9}}, "structure": {"cell": {"a": 3.94, "b": 17.849, "c": 12.592}, "sites": [["Ba", "4a", 0, 0.1128, 0], ["Ba", "4a", 0, 0.1273, 0.3781], ["Zn", "4a", 0, 0.443, 0.2429], ["Hf", "4a", 0, 0.2086, 0.6736], ["S", "4a", 0, 0.0627, 0.6437], ["S", "4a", 0, 0.2881, 0.0408], ["S", "4a", 0, 0.3063, 0.3105], ["S", "4a", 0, 0.3457, 0.6857], ["S", "4a", 0, 0.499, 0.4028]], "relaxed_in": "r²SCAN+rVV10", "starting_structure": "a calculated one from the Alexandria database"}, "ground_state": {"method": "r²SCAN+rVV10", "program": "our DFT code", "energy_above_hull_meV_per_atom": 33, "magnetic_order": "none"}, "run_times": {"this_property": ["Our DFT code, r²SCAN+rVV10 single point with Bader charges (18 atoms, 120 k-points): 29 s on 16 vCPUs (AMD EPYC)."]}}